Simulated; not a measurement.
{"formula": "Sn4Se3S2", "space_group": "C2/m", "property": "Bader charges", "method": {"name": "r²SCAN+rVV10, with Bader's analysis of the density", "program": "our DFT code", "known_error": "In our tests on over 100 crystals, our DFT code's and VASP's mean charges of an element differed by 0.01 e in the median, and by about 0.3 e at most, in perchlorates, where our DFT code's match a calculation with all the electrons."}, "notes": ["Sites are numbered by element in the order of the structure's list, and are given only where an element's atoms differ by 0.05 e or more.", "A Bader charge is not an oxidation state: in a salt it's usually smaller, and in an alloy it also counts how the atoms share the space.", "Our own script averages the atoms' charges, and gives any maximum of the density on a bond between two like atoms of a non-metal or metalloid to those atoms.", "Electrons between the atoms, as in an electride, count as an atom's unless the density has a maximum there.", "The values leave out spin–orbit coupling."], "values": {"mean_charges_e": {"Sn": 1.09, "Se": -0.82, "S": -0.95}, "charges_of_unlike_sites_e": {"Sn1": 1.13, "Sn2": 1.04}, "mean_basin_volumes_Å3": {"Sn": 20.9, "Se": 30.6, "S": 30.7}}, "structure": {"cell": {"a": 13.532, "b": 4.088, "c": 10.129, "beta": 121.91}, "sites": [["Sn", "4i", 0.2089, 0, 0.3165], ["Sn", "4i", 0.4007, 0, 0.1071], ["Se", "2a", 0, 0, 0], ["Se", "4i", 0.19, 0, 0.795], ["S", "4i", 0.3863, 0, 0.6133]], "relaxed_in": "r²SCAN+rVV10", "starting_structure": "a calculated one from the Alexandria database"}, "ground_state": {"method": "r²SCAN+rVV10", "program": "our DFT code", "energy_above_hull_meV_per_atom": 73, "magnetic_order": "none"}, "run_times": {"this_property": ["Our DFT code, r²SCAN+rVV10 single point with Bader charges (9 atoms, 400 k-points): 13 s on 16 vCPUs (AMD EPYC)."]}}